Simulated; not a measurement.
{"formula": "K2MoO2S2", "space_group": "C2/c", "property": "band gap under pressure", "method": {"name": "r²SCAN+rVV10, from cells of slightly less and more volume with the shape and atoms relaxed, at 0 K", "program": "dft", "known_error": "In our tests of r²SCAN on nine mostly stiff crystals without moments, the gap's dE/d ln V was on average 1.0 eV from the measured one and its dE/dP 7 meV per GPa, though a soft crystal's error per GPa can be many times that."}, "notes": ["The remaining notes are on the crystal's structure and ground state.", "The gap in r²SCAN+rVV10 is typically 20 to 30% too narrow, by our tests."], "values": {"gap_slope_with_pressure_meV_per_GPa": -110, "gap_slope_with_log_volume_eV": 2.22, "least_direct_gap_slope_with_log_volume_eV": 1.22, "hydrostatic_bulk_modulus_GPa": 20.1}, "structure": {"cell": {"a": 10.937, "b": 7.058, "c": 9.467, "beta": 120.68}, "sites": [["K", "8f", 0.2066, 0.0541, 0.3345], ["Mo", "4e", 0, 0.5731, 0.25], ["O", "8f", 0.1537, 0.4344, 0.3295], ["S", "8f", 0.0168, 0.24, 0.9475]], "relaxed_in": "r²SCAN+rVV10", "starting_structure": "a calculated one from the Materials Project"}, "ground_state": {"method": "r²SCAN+rVV10", "program": "dft", "energy_above_hull_meV_per_atom": 0, "band_gap_eV": 2.19, "magnetic_order": "none"}, "notes_on_the_results": {"notes": ["With 2% less and more volume (steps of 0.02 in ln V), and the shape and atoms relaxed, the pressure changes by +0.43 and −0.38 GPa, which is a bulk modulus of 20.1 GPa. Each 1% of volume changes a by 0.60%, b by 0.13% and c by 0.63%, and the angles too.", "The r²SCAN+rVV10 gap changes by −45 meV when squeezed and by +44 meV when stretched, so dE/d ln V is 2.22 eV and dE/dP is −110.1 meV per GPa.", "The least direct gap changes by −25 meV when squeezed and by +24 meV when stretched, so its dE/d ln V is 1.22 eV and its dE/dP is −60.8 meV per GPa."]}, "run_times": {"this_property": ["r²SCAN+rVV10 relaxation in a fixed cell, 9 runs (14 atoms, 144 k-points): from 7 s (3 steps) to 39 s (7 steps) on 16 vCPUs, summing to 2.7 min.", "r²SCAN+rVV10 single point with band energies, 3 runs (14 atoms, bands at 59 k-points): from 5 s (45 k-points) to 5 s (36 k-points) on 16 vCPUs (AMD EPYC), summing to 15 s.", "Together these used 47 vCPU-minutes."]}}